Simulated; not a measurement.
{"series": "Loss of hfac from In(hfac)Z2 as a radical, in the gas", "what_changes": "the ligand Z, which stays", "about": "These values are gathered from the members' own records, and the series may have further members that aren't given here. A pair of members is compared in the methods that have both. The methods disagree on it if two put it in opposite orders, each by more than any stated margin, and it's otherwise too close to tell if one is within that margin. Signs are counted likewise. A percentage is null where the mean size is within the margin. Agreement between methods doesn't show that they're right.", "quantities": [{"quantity": "the reaction's enthalpy at 298 K, in kJ/mol", "methods_and_checks": ["Single points, in Gaussian bases, on PBE0-D3(BJ) structures, with shared vibrational and spin–orbit terms. CCSD(T) is in a triple-zeta basis, with MP2's correction to quadruple zeta. A member may never have been made. The check that follows covers only the members that are marked as within it. On 36 measured main-group bond enthalpies (nearly all to H, halogens or alkyls, and none of them to Ga or In), ωB97M-V is off by a mean of 10 kJ/mol (3.1%), and passes the marks that were set beforehand."], "members": [{"member": "InMe2(hfac) (Z = Me)", "ωB97M-V": 431.2, "PBE0-D3(BJ)": 420.6, "r²SCAN-D4": 423.4, "ωB97M(2)": 436.1, "CCSD(T)": 430.9}, {"member": "InCl2(hfac) (Z = Cl)", "ωB97M-V": 367.3, "PBE0-D3(BJ)": 354.2, "r²SCAN-D4": 356.5, "ωB97M(2)": 375.0, "CCSD(T)": 368.1}, {"member": "In(hfac)3 (Z = hfac, hexafluoroacetylacetonato)", "ωB97M-V": 388.9, "PBE0-D3(BJ)": 375.1, "r²SCAN-D4": 380.1, "ωB97M(2)": 393.7}], "agreement": {"margin": 4.0, "all methods": {"on_each_member's_sign": {"agree": 3, "disagree": 0}, "on_each_pair's_order": {"agree": 3, "disagree": 0}}, "PBE0-D3(BJ) against ωB97M-V": {"on_each_member's_sign": {"agree": 3, "disagree": 0}, "on_each_pair's_order": {"agree": 3, "disagree": 0}, "mean_difference": -12.5, "mean_absolute_difference_as_percent_of_the_mean_size": 3.2, "mean_absolute_difference_in_changes_between_members_as_percent_of_their_mean_size": 5.0}, "r²SCAN-D4 against ωB97M-V": {"on_each_member's_sign": {"agree": 3, "disagree": 0}, "on_each_pair's_order": {"agree": 3, "disagree": 0}, "mean_difference": -9.13, "mean_absolute_difference_as_percent_of_the_mean_size": 2.3, "mean_absolute_difference_in_changes_between_members_as_percent_of_their_mean_size": 4.7}, "ωB97M(2) against ωB97M-V": {"on_each_member's_sign": {"agree": 3, "disagree": 0}, "on_each_pair's_order": {"agree": 3, "disagree": 0}, "mean_difference": 5.8, "mean_absolute_difference_as_percent_of_the_mean_size": 1.5, "mean_absolute_difference_in_changes_between_members_as_percent_of_their_mean_size": 4.5}, "CCSD(T) against ωB97M-V": {"on_each_member's_sign": {"agree": 2, "disagree": 0}, "on_each_pair's_order": {"agree": 1, "disagree": 0}, "mean_difference": 0.25, "mean_absolute_difference_as_percent_of_the_mean_size": 0.1, "mean_absolute_difference_in_changes_between_members_as_percent_of_their_mean_size": 1.7}}}]}